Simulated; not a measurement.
{"formula": "Mn5Ni", "space_group": "Amm2", "property": "magnetic moments under pressure", "method": {"name": "r²SCAN, from cells of slightly less and more volume with the shape and atoms relaxed, at 0 K", "program": "dft", "known_error": "In our tests of r²SCAN on three strongly magnetic metals, the net moment's fall with pressure was within 12% of the measured one in two of them, but three times too small in YFe₂, and in 29 crystals whose d ln m/d ln V was 1 or more, another meta-GGA found no magnetic order in half, and typically differed by a factor of two in the rest."}, "notes": ["r²SCAN can give V, Cr or Mn moments that are too large, or that the real metal lacks, and may then make it far too soft. In one test, on ten metals in which a third or more of the atoms were of those elements and had at least 1 μB, three bulk moduli were 24 to 43% below the measured ones, and the rest within 18%.", "The remaining notes are on the crystal's structure and ground state.", "r²SCAN can give a metal moments that are too large, or that the real one lacks, and can choose the wrong order.", "r²SCAN's large moments on Mn made several metals' volumes over 5% too large in our tests."], "values": {"log_moment_slope_with_log_volume": 0.73, "hydrostatic_bulk_modulus_GPa": 95.3}, "structure": {"cell": {"a": 4.339, "b": 8.123, "c": 4.567}, "sites": [["Mn", "2a", 0, 0, 0], ["Mn", "4d", 0, 0.1621, 0.4679], ["Mn", "4e", 0.5, 0.1666, 0.8561], ["Ni", "2b", 0.5, 0, 0.3517]], "relaxed_in": "r²SCAN", "starting_structure": "a calculated one from the Alexandria database"}, "ground_state": {"method": "r²SCAN", "program": "dft", "energy_above_hull_meV_per_atom": 25, "magnetic_order": "antiferromagnetic"}, "notes_on_the_results": {"notes": ["With 2% less and more volume (steps of 0.02 in ln V), and the shape and atoms relaxed, in the same magnetic order, the pressure changes by +2.00 and −1.81 GPa, which is a bulk modulus of 95.3 GPa. Each 1% of volume changes a by 0.33%, b by 0.33% and c by 0.34%.", "The integral of the spin density's size, which is 3.28 μB per atom, changes by −1.49% when squeezed and by +1.45% when stretched, so d ln m/d ln V is 0.73.", "The remaining notes are on the crystal's structure and ground state.", "The crystal's relaxation began in space group P-62m with 6 atoms in the primitive cell, and didn't keep that symmetry."]}, "run_times": {"this_property": ["r²SCAN relaxation in a fixed cell, 8 runs (12 atoms, 540 k-points, spin-polarised): from 23 s (1 step) to 52 s (4 steps) on 16 vCPUs (AMD EPYC), summing to 4.9 min."]}}